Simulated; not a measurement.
{"formula": "K3UO4", "space_group": "P2/c", "property": "orbital make-up of the electronic states", "method": {"name": "r²SCAN+U (U = 1 eV on uranium), with Löwdin's projections of the states", "program": "dft", "known_error": "We haven't tested it with a U on an f shell, and without a U another choice of orbitals often changes a share by 10 to 60% of itself, and typically moves a centre by 0.1 eV, or by 0.3 for an early metal's d and 0.7 for a metal's p."}, "notes": ["The DFT code projects the states on free atoms' orbitals, made orthogonal by Löwdin's method, and our own script averages over energy, so counts and shares are approximate.", "A shell's centre is the mean energy of the middle 80% of its filled states, over all its element's atoms, and its marks are the means around their 10% and 90% points. Its count includes its share of the bonds, so a formally empty shell has one too.", "What a shell has below the lowest energy that is counted, as in the 2s bands of N, O and F, is left out, so its count can be short.", "Energies are from the valence-band top, and states are counted down to −12 eV, or −17 for K 3p. A shell may have gaps between its marks, so its centre is a mean and needn't be a level. Weight in a distant band can pull a mark far out, and the centre too.", "The U lowers the filled states of the shell that it acts on and raises the empty ones, so these figures depend on its size.", "In reality the 5f states of U are much changed by spin–orbit coupling and by correlation, which are left out, so their figures are only a rough guide.", "The shares of the highest filled and the lowest empty state are means over any states that are degenerate with them. Those within 0.3 eV can differ, since a flatter band nearby can outweigh that state.", "The rest of the states lies in shells that aren't named, such as most elements' outer s, or in no orbital, as between the atoms. Most metals' empty p shells aren't projected on, so their neighbours' counts and shares take in part of that weight.", "The d shell of U is wide enough to take in part of the neighbours' states, so its weight in the filled states can be too high.", "The remaining notes are on the crystal's structure and ground state.", "The ground state's moments on uranium are the spins alone, without the orbital moments that spin–orbit coupling brings. The real moments on uranium, and their order, may be quite different, or they may vanish.", "In our tests on UO₂, CeO₂ and CeF₃, the gap in r²SCAN+U was about 1 to 3 eV too narrow (against the measured gaps in Chen and Kaltsoyannis, J. Phys. Chem. C 126, 11426, 2022; Lukens et al., Chemical Science, 2023; and Itoh et al., Journal of Luminescence, 2009).", "With spin–orbit coupling a gap in r²SCAN+U is usually too narrow, so it needn't be nearer the real one than the gap without.", "r²SCAN+U can choose the wrong magnetic order, or give one to a crystal that really has none."], "caution": "The crystal's structure or ground state is in some doubt; see the notes after the results.", "values": {"filled_shells": {"K 3p": {"electrons_per_atom": 6.0, "centre_eV": -13.45, "lower_mark_eV": -14.2, "upper_mark_eV": -12.9}, "U 6d": {"electrons_per_atom": 1.6, "centre_eV": -3.51, "lower_mark_eV": -4.1, "upper_mark_eV": -2.5}, "U 5f": {"electrons_per_atom": 2.5, "centre_eV": -1.46, "lower_mark_eV": -3.0, "upper_mark_eV": 0.0}, "O 2p": {"electrons_per_atom": 4.8, "centre_eV": -2.58, "lower_mark_eV": -3.9, "upper_mark_eV": -1.5}}, "shares_within_0.3_eV_of_the_valence_band_top_percent": {"U 5f": 96, "O 2p": 3}, "shares_within_0.3_eV_of_the_conduction_band_bottom_percent": {"U 5f": 88, "O 2p": 5, "U 6d": 3, "the rest": 4}, "shares_of_the_highest_filled_state_percent": {"U 5f": 96, "O 2p": 3}, "shares_of_the_lowest_empty_state_percent": {"U 5f": 86, "O 2p": 5, "U 6d": 5, "the rest": 4}}, "structure": {"cell": {"a": 6.566, "b": 7.454, "c": 6.217, "beta": 109.37}, "sites": [["K", "2e", 0, 0.1215, 0.25], ["K", "2e", 0, 0.6229, 0.25], ["K", "2f", 0.5, 0.3855, 0.25], ["U", "2f", 0.5, 0.8807, 0.25], ["O", "4g", 0.2913, 0.3128, 0.5605], ["O", "4g", 0.3185, 0.0898, 0.0052]], "relaxed_in": "r²SCAN+U (U = 1 eV on uranium)", "starting_structure": "a guess, made by putting other elements into another crystal's structure, and relaxing or resizing it with learned potentials"}, "ground_state": {"method": "r²SCAN+U", "program": "dft", "energy_above_hull_meV_per_atom": 0, "magnetic_order": "antiferromagnetic"}, "notes_on_the_results": {"notes": ["The highest energy at which K 3p holds most of the states is −12.79 eV, and the next band begins 8.55 eV above that.", "The remaining notes are on the crystal's structure and ground state.", "Learned potentials relaxed some other structures of this formula and put them higher, and DFT didn't calculate them, so one may still be lower.", "The electrons with a U may settle in several states, and this is the lowest that a search found in this cell."]}, "run_times": {"this_property": ["r²SCAN+U single point with density of states (16 atoms, 80 k-points, 720-point k-mesh for the density of states, spin-polarised): 3.9 min on 16 vCPUs (Intel Xeon)."]}}